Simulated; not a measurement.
{"material": "amorphous Al₀.₈Zr₀.₂O₁.₆ on 4H-SiC", "family": "amorphous insulators on GaN and silicon carbide", "design": {"channel": "4H-SiC", "host": "Al", "guest": "Zr", "share": 0.2, "nitrogen": 0}, "what": "one periodic stack of amorphous Al₀.₈Zr₀.₂O₁.₆ and 4H-SiC(0001), with two interfaces", "formula": "Al32Zr8C120H24O76Si120", "method": "Quenched from the melt with the learned potential PET-MAD, and partly relaxed in r²SCAN with the channel's inner planes held. The barriers use this stack's line-up, HSE06 edges for the channel, and dielectric-dependent PBE0 edges for the vibrating glass. The channel is two mirrored halves, whose backs are capped with hydrogen and face each other across a gap.", "check_against_measurements": {"summary": "Barriers for holes were compared with 18 photoemission values from three groups, mostly of simple oxides on GaN. A change of insulator within one group's values was 0.63 eV off, against 1.03 eV for predicting no change, but among the metal oxides alone it was hardly better than predicting no change. Barriers for electrons failed the same check (1.6 eV off, no better than no change), and oxynitrides, the interface's own dipole and the other properties are unchecked.", "properties": {"barrier for holes": {"bar": "missed, with an error in a change of 0.63 eV, where 0.5 was allowed and predicting no change gives 1.03", "least_change_taken_as_resolved": "0.65 eV"}}, "failed": {"barrier for electrons": "an error in a change of 1.63 eV, against a bar of 0.50 and 1.60 for predicting no change"}}, "caveats": ["The hybrid's gaps of these glasses can miss those of real films by about 2 eV either way. Silica's is 9.9 eV against a measured 8.9 (Afanas'ev and Stesmans, 2000), and MgO's barriers on GaN are 2.3 eV for holes and 0.1 for electrons, against a measured 1.2 and 2.8 (Supardan and colleagues, 2019)."], "caution": "Some of these results are doubtful; see the notes after them.", "against_photoemission": "This very pair wasn't compared. In the check's Al₂O₃ on 4H-SiC, the insulator's conduction edge over the channel's valence edge is 0.82 eV below one group's measured value, and the barrier for holes is 0.71 eV above one group's measured value. This design may miss by another amount.", "quench_ps": 13.8, "barriers_ev": {"electrons": 1.221, "holes": 2.559}, "r2scan_gap_at_one_k_point_ev": 3.066, "largest_force_left_ev_angstrom": 0.069, "structure_from_learned_potential": {"lattice_angstrom": [[9.228, 5.328, 0.0], [-9.228, 5.328, 0.0], [0.0, 0.0, 44.533]], "sites_fractional": [["Si", 0.0069, 0.5066, 0.6148], ["Si", 0.1731, 0.8363, 0.6143], ["Si", 0.0079, 0.002, 0.6178], ["Si", 0.1739, 0.339, 0.6176], ["Si", 0.3344, 0.6718, 0.6149], ["Si", 0.3358, 0.1673, 0.616], ["Si", 0.505, 0.5051, 0.6139], ["Si", 0.6686, 0.8339, 0.6157], ["Si", 0.5047, 0.0052, 0.6145], ["Si", 0.666, 0.3357, 0.6152], ["Si", 0.8371, 0.6707, 0.6145], ["Si", 0.8362, 0.1752, 0.6178], ["C", 0.1712, 0.6708, 0.5999], ["C", 0.3372, 0.0037, 0.6008], ["C", 0.1701, 0.1701, 0.6027], ["C", 0.3368, 0.5053, 0.6017], ["C", 0.5034, 0.8359, 0.6012], ["C", 0.5003, 0.3353, 0.6014], ["C", 0.6705, 0.6706, 0.6005], ["C", 0.8377, 0.0039, 0.6046], ["C", 0.6702, 0.1713, 0.6011], ["C", 0.8354, 0.5017, 0.6018], ["C", 0.0049, 0.8363, 0.6014], ["C", 0.0056, 0.3368, 0.6026], ["Si", 0.1675, 0.6673, 0.5582], ["Si", 0.3339, 0.0008, 0.5586], ["Si", 0.1669, 0.1672, 0.5596], ["Si", 0.3333, 0.5007, 0.559], ["Si", 0.5005, 0.8335, 0.5587], ["Si", 0.4996, 0.3331, 0.5588], ["Si", 0.6672, 0.6676, 0.5584], ["Si", 0.8343, 0.001, 0.5601], ["Si", 0.6675, 0.1676, 0.5589], ["Si", 0.8335, 0.5, 0.559], ["Si", 0.0009, 0.8341, 0.559], ["Si", 0.0009, 0.3335, 0.5596], ["C", 0.1667, 0.5, 0.5448], ["C", 0.3333, 0.8333, 0.5448], ["C", 0.1667, 1.0, 0.5448], ["C", 0.3333, 0.3333, 0.5448], ["C", 0.5, 0.6667, 0.5448], ["C", 0.5, 0.1667, 0.5448], ["C", 0.6667, 0.5, 0.5448], ["C", 0.8333, 0.8333, 0.5448], ["C", 0.6667, 1.0, 0.5448], ["C", 0.8333, 0.3333, 0.5448], ["C", 0.0, 0.6667, 0.5448], ["C", 0.0, 0.1667, 0.5448], ["Si", 0.1667, 0.5, 0.5023], ["Si", 0.3333, 0.8333, 0.5023], ["Si", 0.1667, 1.0, 0.5023], ["Si", 0.3333, 0.3333, 0.5023], ["Si", 0.5, 0.6667, 0.5023], ["Si", 0.5, 0.1667, 0.5023], ["Si", 0.6667, 0.5, 0.5023], ["Si", 0.8333, 0.8333, 0.5023], ["Si", 0.6667, 1.0, 0.5023], ["Si", 0.8333, 0.3333, 0.5023], ["Si", 0.0, 0.6667, 0.5023], ["Si", 0.0, 0.1667, 0.5023], ["C", 0.1667, 0.6667, 0.4881], ["C", 0.3333, 0.0, 0.4881], ["C", 0.1667, 0.1667, 0.4881], ["C", 0.3333, 0.5, 0.4881], ["C", 0.5, 0.8333, 0.4881], ["C", 0.5, 0.3333, 0.4881], ["C", 0.6667, 0.6667, 0.4881], ["C", 0.8333, 0.0, 0.4881], ["C", 0.6667, 0.1667, 0.4881], ["C", 0.8333, 0.5, 0.4881], ["C", 0.0, 0.8333, 0.4881], ["C", 0.0, 0.3333, 0.4881], ["Si", 0.1667, 0.6667, 0.4457], ["Si", 0.3333, 0.0, 0.4457], ["Si", 0.1667, 0.1667, 0.4457], ["Si", 0.3333, 0.5, 0.4457], ["Si", 0.5, 0.8333, 0.4457], ["Si", 0.5, 0.3333, 0.4457], ["Si", 0.6667, 0.6667, 0.4457], ["Si", 0.8333, 0.0, 0.4457], ["Si", 0.6667, 0.1667, 0.4457], ["Si", 0.8333, 0.5, 0.4457], ["Si", 0.0, 0.8333, 0.4457], ["Si", 0.0, 0.3333, 0.4457], ["C", 1.0, 0.5, 0.4317], ["C", 0.1667, 0.8333, 0.4317], ["C", 0.0, 0.0, 0.4317], ["C", 0.1667, 0.3333, 0.4317], ["C", 0.3333, 0.6667, 0.4317], ["C", 0.3333, 0.1667, 0.4317], ["C", 0.5, 0.5, 0.4317], ["C", 0.6667, 0.8333, 0.4317], ["C", 0.5, 1.0, 0.4317], ["C", 0.6667, 0.3333, 0.4317], ["C", 0.8333, 0.6667, 0.4317], ["C", 0.8333, 0.1667, 0.4317], ["Si", 1.0, 0.5, 0.3892], ["Si", 0.1667, 0.8333, 0.3892], ["Si", 0.0, 0.0, 0.3892], ["Si", 0.1667, 0.3333, 0.3892], ["Si", 0.3333, 0.6667, 0.3892], ["Si", 0.3333, 0.1667, 0.3892], ["Si", 0.5, 0.5, 0.3892], ["Si", 0.6667, 0.8333, 0.3892], ["Si", 0.5, 1.0, 0.3892], ["Si", 0.6667, 0.3333, 0.3892], ["Si", 0.8333, 0.6667, 0.3892], ["Si", 0.8333, 0.1667, 0.3892], ["C", 0.1667, 0.6667, 0.375], ["C", 0.3333, 0.0, 0.375], ["C", 0.1667, 0.1667, 0.375], ["C", 0.3333, 0.5, 0.375], ["C", 0.5, 0.8333, 0.375], ["C", 0.5, 0.3333, 0.375], ["C", 0.6667, 0.6667, 0.375], ["C", 0.8333, 0.0, 0.375], ["C", 0.6667, 0.1667, 0.375], ["C", 0.8333, 0.5, 0.375], ["C", 0.0, 0.8333, 0.375], ["C", 0.0, 0.3333, 0.375], ["H", 0.1667, 0.6667, 0.351], ["H", 0.3333, 0.0, 0.351], ["H", 0.1667, 0.1667, 0.351], ["H", 0.3333, 0.5, 0.351], ["H", 0.5, 0.8333, 0.351], ["H", 0.5, 0.3333, 0.351], ["H", 0.6667, 0.6667, 0.351], ["H", 0.8333, 0.0, 0.351], ["H", 0.6667, 0.1667, 0.351], ["H", 0.8333, 0.5, 0.351], ["H", 0.0, 0.8333, 0.351], ["H", 0.0, 0.3333, 0.351], ["Si", 0.995, 0.5019, 0.9999], ["Si", 0.1571, 0.8331, 0.9982], ["Si", 0.9909, 0.9965, 0.9997], ["Si", 0.1609, 0.3374, 0.9988], ["Si", 0.3337, 0.6677, 0.9999], ["Si", 0.3262, 0.1639, 0.0004], ["Si", 0.4956, 0.4969, 0.0012], ["Si", 0.6602, 0.8294, 0.002], ["Si", 0.4971, 0.0027, 0.9991], ["Si", 0.6582, 0.3321, 0.9994], ["Si", 0.8282, 0.6659, 0.0021], ["Si", 0.8258, 0.1666, 0.9988], ["C", 0.1651, 0.6686, 0.0128], ["C", 0.3276, 0.9962, 0.0133], ["C", 0.1591, 0.1668, 0.0126], ["C", 0.3302, 0.5001, 0.0142], ["C", 0.4965, 0.8355, 0.0139], ["C", 0.4937, 0.331, 0.0147], ["C", 0.6615, 0.6642, 0.0156], ["C", 0.8274, 0.9995, 0.0137], ["C", 0.6615, 0.1676, 0.0139], ["C", 0.8276, 0.4978, 0.0141], ["C", 0.9956, 0.8337, 0.0149], ["C", 0.9936, 0.3334, 0.0133], ["Si", 0.1667, 0.6675, 0.056], ["Si", 0.3322, 0.9987, 0.0561], ["Si", 0.1652, 0.1669, 0.0559], ["Si", 0.3326, 0.4998, 0.0566], ["Si", 0.4992, 0.834, 0.0566], ["Si", 0.499, 0.3328, 0.0568], ["Si", 0.6659, 0.6662, 0.0573], ["Si", 0.8327, 0.0002, 0.0564], ["Si", 0.6658, 0.167, 0.0563], ["Si", 0.8323, 0.499, 0.0566], ["Si", 0.9999, 0.8338, 0.0568], ["Si", 0.9987, 0.3333, 0.0561], ["C", 0.1667, 0.5, 0.0706], ["C", 0.3333, 0.8333, 0.0706], ["C", 0.1667, 1.0, 0.0706], ["C", 0.3333, 0.3333, 0.0706], ["C", 0.5, 0.6667, 0.0706], ["C", 0.5, 0.1667, 0.0706], ["C", 0.6667, 0.5, 0.0706], ["C", 0.8333, 0.8333, 0.0706], ["C", 0.6667, 1.0, 0.0706], ["C", 0.8333, 0.3333, 0.0706], ["C", 0.0, 0.6667, 0.0706], ["C", 0.0, 0.1667, 0.0706], ["Si", 0.1667, 0.5, 0.1131], ["Si", 0.3333, 0.8333, 0.1131], ["Si", 0.1667, 1.0, 0.1131], ["Si", 0.3333, 0.3333, 0.1131], ["Si", 0.5, 0.6667, 0.1131], ["Si", 0.5, 0.1667, 0.1131], ["Si", 0.6667, 0.5, 0.1131], ["Si", 0.8333, 0.8333, 0.1131], ["Si", 0.6667, 1.0, 0.1131], ["Si", 0.8333, 0.3333, 0.1131], ["Si", 0.0, 0.6667, 0.1131], ["Si", 0.0, 0.1667, 0.1131], ["C", 0.1667, 0.6667, 0.1272], ["C", 0.3333, 0.0, 0.1272], ["C", 0.1667, 0.1667, 0.1272], ["C", 0.3333, 0.5, 0.1272], ["C", 0.5, 0.8333, 0.1272], ["C", 0.5, 0.3333, 0.1272], ["C", 0.6667, 0.6667, 0.1272], ["C", 0.8333, 0.0, 0.1272], ["C", 0.6667, 0.1667, 0.1272], ["C", 0.8333, 0.5, 0.1272], ["C", 0.0, 0.8333, 0.1272], ["C", 0.0, 0.3333, 0.1272], ["Si", 0.1667, 0.6667, 0.1696], ["Si", 0.3333, 0.0, 0.1696], ["Si", 0.1667, 0.1667, 0.1696], ["Si", 0.3333, 0.5, 0.1696], ["Si", 0.5, 0.8333, 0.1696], ["Si", 0.5, 0.3333, 0.1696], ["Si", 0.6667, 0.6667, 0.1696], ["Si", 0.8333, 0.0, 0.1696], ["Si", 0.6667, 0.1667, 0.1696], ["Si", 0.8333, 0.5, 0.1696], ["Si", 0.0, 0.8333, 0.1696], ["Si", 0.0, 0.3333, 0.1696], ["C", 1.0, 0.5, 0.1836], ["C", 0.1667, 0.8333, 0.1836], ["C", 0.0, 0.0, 0.1836], ["C", 0.1667, 0.3333, 0.1836], ["C", 0.3333, 0.6667, 0.1836], ["C", 0.3333, 0.1667, 0.1836], ["C", 0.5, 0.5, 0.1836], ["C", 0.6667, 0.8333, 0.1836], ["C", 0.5, 1.0, 0.1836], ["C", 0.6667, 0.3333, 0.1836], ["C", 0.8333, 0.6667, 0.1836], ["C", 0.8333, 0.1667, 0.1836], ["Si", 1.0, 0.5, 0.2262], ["Si", 0.1667, 0.8333, 0.2262], ["Si", 0.0, 0.0, 0.2262], ["Si", 0.1667, 0.3333, 0.2262], ["Si", 0.3333, 0.6667, 0.2262], ["Si", 0.3333, 0.1667, 0.2262], ["Si", 0.5, 0.5, 0.2262], ["Si", 0.6667, 0.8333, 0.2262], ["Si", 0.5, 1.0, 0.2262], ["Si", 0.6667, 0.3333, 0.2262], ["Si", 0.8333, 0.6667, 0.2262], ["Si", 0.8333, 0.1667, 0.2262], ["C", 0.1667, 0.6667, 0.2403], ["C", 0.3333, 0.0, 0.2403], ["C", 0.1667, 0.1667, 0.2403], ["C", 0.3333, 0.5, 0.2403], ["C", 0.5, 0.8333, 0.2403], ["C", 0.5, 0.3333, 0.2403], ["C", 0.6667, 0.6667, 0.2403], ["C", 0.8333, 0.0, 0.2403], ["C", 0.6667, 0.1667, 0.2403], ["C", 0.8333, 0.5, 0.2403], ["C", 0.0, 0.8333, 0.2403], ["C", 0.0, 0.3333, 0.2403], ["H", 0.1667, 0.6667, 0.2643], ["H", 0.3333, 0.0, 0.2643], ["H", 0.1667, 0.1667, 0.2643], ["H", 0.3333, 0.5, 0.2643], ["H", 0.5, 0.8333, 0.2643], ["H", 0.5, 0.3333, 0.2643], ["H", 0.6667, 0.6667, 0.2643], ["H", 0.8333, 0.0, 0.2643], ["H", 0.6667, 0.1667, 0.2643], ["H", 0.8333, 0.5, 0.2643], ["H", 0.0, 0.8333, 0.2643], ["H", 0.0, 0.3333, 0.2643], ["Al", 0.9656, 0.6619, 0.9401], ["Al", 0.5281, 0.9314, 0.8266], ["O", 0.6495, 0.8098, 0.965], ["Al", 0.3789, 0.6994, 0.7274], ["O", 0.916, 0.4253, 0.6998], ["Zr", 0.1613, 0.5126, 0.9336], ["O", 0.0252, 0.5289, 0.6506], ["O", 0.3944, 0.1746, 0.8648], ["Zr", 0.6935, 0.6626, 0.6827], ["Zr", 0.2103, 0.8248, 0.7817], ["O", 0.4415, 0.5778, 0.7029], ["O", 0.5029, 0.8587, 0.7058], ["O", 0.3534, 0.8473, 0.7506], ["O", 0.5121, 0.5113, 0.651], ["O", 0.2825, 0.0195, 0.7997], ["O", 0.7358, 0.1054, 0.7466], ["Al", 0.3759, 0.4951, 0.8764], ["O", 0.201, 0.6043, 0.7102], ["O", 0.3591, 0.0517, 0.7045], ["O", 0.0028, 0.5267, 0.9631], ["Al", 0.7966, 0.6836, 0.8924], ["O", 0.1402, 0.6066, 0.793], ["O", 0.1354, 0.3352, 0.7311], ["O", 0.7692, 0.8011, 0.8683], ["Al", 0.6261, 0.4625, 0.9371], ["O", 0.8646, 0.2768, 0.7978], ["O", 0.5031, 0.3146, 0.8117], ["O", 0.036, 0.3692, 0.9024], ["O", 0.3651, 0.5696, 0.9121], ["O", 0.0533, 0.512, 0.8434], ["Al", 0.9349, 0.8908, 0.7464], ["O", 0.3217, 0.2829, 0.7584], ["Al", 0.805, 0.8411, 0.9407], ["Zr", 0.9263, 0.482, 0.8804], ["Al", 0.1332, 0.1837, 0.7467], ["O", 0.8244, 0.5115, 0.804], ["O", 0.6358, 0.3294, 0.9627], ["O", 0.593, 0.1289, 0.9106], ["O", 0.4077, 0.3312, 0.7005], ["O", 0.579, 0.4989, 0.7576], ["Al", 0.3596, 0.4303, 0.6752], ["O", 0.8106, 0.1588, 0.9626], ["O", 0.1856, 0.8326, 0.6512], ["O", 0.0316, 0.9953, 0.6541], ["O", 0.4272, 0.6182, 0.7573], ["Zr", 0.5213, 0.0429, 0.7294], ["O", 0.6594, 0.6625, 0.9222], ["Al", 0.0598, 0.2209, 0.8897], ["O", 0.7133, 0.509, 0.7028], ["Zr", 0.1529, 0.9645, 0.6849], ["O", 0.8255, 0.6651, 0.9656], ["O", 0.3378, 0.8145, 0.8205], ["O", 0.2023, 0.3559, 0.6541], ["O", 0.5367, 0.0895, 0.839], ["Al", 0.2361, 0.6278, 0.8286], ["O", 0.737, 0.9528, 0.9178], ["O", 0.8475, 0.7791, 0.7133], ["Al", 0.9616, 0.4642, 0.8036], ["Al", 0.503, 0.846, 0.6666], ["Al", 0.4039, 0.1358, 0.8266], ["O", 0.8254, 0.6791, 0.6508], ["O", 0.3524, 0.6648, 0.9627], ["Zr", 0.9, 0.6041, 0.7242], ["O", 0.5088, 0.9971, 0.651], ["O", 0.3208, 0.1469, 0.9645], ["O", 0.0699, 0.7448, 0.6987], ["O", 0.3398, 0.1567, 0.6532], ["O", 0.6269, 0.6455, 0.8132], ["O", 0.2466, 0.3141, 0.8767], ["O", 0.9441, 0.8154, 0.9186], ["O", 0.7502, 0.8268, 0.7616], ["O", 0.6349, 0.9385, 0.7974], ["Al", 0.7627, 0.9575, 0.8774], ["O", 0.6537, 0.3297, 0.6524], ["Al", 0.1533, 0.6674, 0.6736], ["O", 0.8648, 0.6219, 0.8623], ["O", 0.6445, 0.8159, 0.6536], ["Al", 0.499, 0.6462, 0.9423], ["Al", 0.4535, 0.1434, 0.9382], ["O", 0.094, 0.0296, 0.7234], ["Al", 0.5924, 0.7077, 0.8477], ["O", 0.9285, 0.4495, 0.7529], ["Al", 0.6726, 0.0601, 0.9367], ["Al", 0.4125, 0.4506, 0.7347], ["Al", 0.0515, 0.4346, 0.724], ["Al", 0.7805, 0.0044, 0.7732], ["O", 0.9721, 0.0626, 0.7674], ["O", 0.5914, 0.8736, 0.8573], ["O", 0.9046, 0.1236, 0.8693], ["Al", 0.3039, 0.195, 0.8967], ["O", 0.5097, 0.0189, 0.9614], ["O", 0.3674, 0.5987, 0.8462], ["O", 0.7157, 0.3482, 0.8642], ["O", 0.0129, 0.7796, 0.76], ["O", 0.2914, 0.0329, 0.9158], ["Zr", 0.6861, 0.4924, 0.8337], ["Al", 0.7748, 0.2709, 0.7652], ["Al", 0.4782, 0.2223, 0.6823], ["O", 0.4786, 0.3106, 0.9171], ["O", 0.9724, 0.9746, 0.9627], ["Al", 0.4949, 0.3184, 0.7723], ["O", 0.8309, 0.1981, 0.6538], ["O", 0.0739, 0.6286, 0.9115], ["Al", 0.1213, 0.9803, 0.9351], ["O", 0.5856, 0.2255, 0.7604], ["O", 0.6257, 0.2024, 0.6992], ["O", 0.1581, 0.3655, 0.9628], ["O", 0.3335, 0.6914, 0.6533], ["O", 0.1258, 0.8284, 0.9611], ["Al", 0.5999, 0.6651, 0.7746], ["O", 0.5054, 0.5033, 0.9639], ["Al", 0.7806, 0.3024, 0.6756], ["O", 0.118, 0.122, 0.9127], ["O", 0.7993, 0.5295, 0.9165], ["O", 0.5566, 0.5401, 0.8674], ["Al", 0.5646, 0.1818, 0.8745]]}, "structure_after_r2scan": {"lattice_angstrom": [[9.228, 5.328, 0.0], [-9.228, 5.328, 0.0], [0.0, 0.0, 44.533]], "sites_fractional": [["Si", 0.0072, 0.5049, 0.6147], ["Si", 0.173, 0.8344, 0.614], ["Si", 0.0084, 0.0006, 0.6177], ["Si", 0.1748, 0.3376, 0.6175], ["Si", 0.3348, 0.6703, 0.6146], ["Si", 0.3363, 0.1652, 0.6159], ["Si", 0.5055, 0.5034, 0.6139], ["Si", 0.6692, 0.8325, 0.6156], ["Si", 0.5052, 0.0033, 0.6144], ["Si", 0.6666, 0.3338, 0.6152], ["Si", 0.8371, 0.6691, 0.6144], ["Si", 0.8368, 0.1736, 0.6175], ["C", 0.1714, 0.6693, 0.5998], ["C", 0.3377, 0.0021, 0.6007], ["C", 0.1706, 0.1688, 0.6026], ["C", 0.3376, 0.5043, 0.6017], ["C", 0.5039, 0.8345, 0.6011], ["C", 0.5008, 0.3339, 0.6014], ["C", 0.6707, 0.6692, 0.6005], ["C", 0.8382, 0.0027, 0.6045], ["C", 0.6703, 0.1696, 0.601], ["C", 0.8356, 0.5004, 0.6018], ["C", 0.0049, 0.8349, 0.6013], ["C", 0.0062, 0.3356, 0.6025], ["Si", 0.1676, 0.667, 0.5582], ["Si", 0.334, 0.0005, 0.5587], ["Si", 0.167, 0.1669, 0.5597], ["Si", 0.3335, 0.5007, 0.559], ["Si", 0.5005, 0.8332, 0.5587], ["Si", 0.4997, 0.3328, 0.5589], ["Si", 0.6671, 0.6673, 0.5585], ["Si", 0.8345, 0.0007, 0.5601], ["Si", 0.6675, 0.1673, 0.5589], ["Si", 0.8335, 0.4996, 0.5591], ["Si", 0.0009, 0.8338, 0.559], ["Si", 0.0012, 0.3332, 0.5596], ["C", 0.1667, 0.5, 0.5448], ["C", 0.3333, 0.8333, 0.5448], ["C", 0.1667, 1.0, 0.5448], ["C", 0.3333, 0.3333, 0.5448], ["C", 0.5, 0.6667, 0.5448], ["C", 0.5, 0.1667, 0.5448], ["C", 0.6667, 0.5, 0.5448], ["C", 0.8333, 0.8333, 0.5448], ["C", 0.6667, 1.0, 0.5448], ["C", 0.8333, 0.3333, 0.5448], ["C", 0.0, 0.6667, 0.5448], ["C", 0.0, 0.1667, 0.5448], ["Si", 0.1667, 0.5, 0.5023], ["Si", 0.3333, 0.8333, 0.5023], ["Si", 0.1667, 1.0, 0.5023], ["Si", 0.3333, 0.3333, 0.5023], ["Si", 0.5, 0.6667, 0.5023], ["Si", 0.5, 0.1667, 0.5023], ["Si", 0.6667, 0.5, 0.5023], ["Si", 0.8333, 0.8333, 0.5023], ["Si", 0.6667, 1.0, 0.5023], ["Si", 0.8333, 0.3333, 0.5023], ["Si", 0.0, 0.6667, 0.5023], ["Si", 0.0, 0.1667, 0.5023], ["C", 0.1667, 0.6667, 0.4881], ["C", 0.3333, 0.0, 0.4881], ["C", 0.1667, 0.1667, 0.4881], ["C", 0.3333, 0.5, 0.4881], ["C", 0.5, 0.8333, 0.4881], ["C", 0.5, 0.3333, 0.4881], ["C", 0.6667, 0.6667, 0.4881], ["C", 0.8333, 0.0, 0.4881], ["C", 0.6667, 0.1667, 0.4881], ["C", 0.8333, 0.5, 0.4881], ["C", 0.0, 0.8333, 0.4881], ["C", 0.0, 0.3333, 0.4881], ["Si", 0.1667, 0.6667, 0.4457], ["Si", 0.3333, 0.0, 0.4457], ["Si", 0.1667, 0.1667, 0.4457], ["Si", 0.3333, 0.5, 0.4457], ["Si", 0.5, 0.8333, 0.4457], ["Si", 0.5, 0.3333, 0.4457], ["Si", 0.6667, 0.6667, 0.4457], ["Si", 0.8333, 0.0, 0.4457], ["Si", 0.6667, 0.1667, 0.4457], ["Si", 0.8333, 0.5, 0.4457], ["Si", 0.0, 0.8333, 0.4457], ["Si", 0.0, 0.3333, 0.4457], ["C", 1.0, 0.5, 0.4317], ["C", 0.1667, 0.8333, 0.4317], ["C", 0.0, 0.0, 0.4317], ["C", 0.1667, 0.3333, 0.4317], ["C", 0.3333, 0.6667, 0.4317], ["C", 0.3333, 0.1667, 0.4317], ["C", 0.5, 0.5, 0.4317], ["C", 0.6667, 0.8333, 0.4317], ["C", 0.5, 1.0, 0.4317], ["C", 0.6667, 0.3333, 0.4317], ["C", 0.8333, 0.6667, 0.4317], ["C", 0.8333, 0.1667, 0.4317], ["Si", 1.0, 0.5, 0.3892], ["Si", 0.1667, 0.8333, 0.3892], ["Si", 0.0, 0.0, 0.3892], ["Si", 0.1667, 0.3333, 0.3892], ["Si", 0.3333, 0.6667, 0.3892], ["Si", 0.3333, 0.1667, 0.3892], ["Si", 0.5, 0.5, 0.3892], ["Si", 0.6667, 0.8333, 0.3892], ["Si", 0.5, 1.0, 0.3892], ["Si", 0.6667, 0.3333, 0.3892], ["Si", 0.8333, 0.6667, 0.3892], ["Si", 0.8333, 0.1667, 0.3892], ["C", 0.1667, 0.6667, 0.375], ["C", 0.3333, 0.0, 0.375], ["C", 0.1667, 0.1667, 0.375], ["C", 0.3333, 0.5, 0.375], ["C", 0.5, 0.8333, 0.375], ["C", 0.5, 0.3333, 0.375], ["C", 0.6667, 0.6667, 0.375], ["C", 0.8333, 0.0, 0.375], ["C", 0.6667, 0.1667, 0.375], ["C", 0.8333, 0.5, 0.375], ["C", 0.0, 0.8333, 0.375], ["C", 0.0, 0.3333, 0.375], ["H", 0.1667, 0.6667, 0.351], ["H", 0.3333, 0.0, 0.351], ["H", 0.1667, 0.1667, 0.351], ["H", 0.3333, 0.5, 0.351], ["H", 0.5, 0.8333, 0.351], ["H", 0.5, 0.3333, 0.351], ["H", 0.6667, 0.6667, 0.351], ["H", 0.8333, 0.0, 0.351], ["H", 0.6667, 0.1667, 0.351], ["H", 0.8333, 0.5, 0.351], ["H", 0.0, 0.8333, 0.351], ["H", 0.0, 0.3333, 0.351], ["Si", 0.9953, 0.4997, 1.0], ["Si", 0.1578, 0.8309, 0.9984], ["Si", 0.9916, 0.9945, 0.9996], ["Si", 0.161, 0.3349, 0.9988], ["Si", 0.3339, 0.6654, 0.9998], ["Si", 0.3266, 0.1618, 0.0002], ["Si", 0.4961, 0.4949, 0.0012], ["Si", 0.6607, 0.8274, 0.0019], ["Si", 0.4977, 0.0006, 0.9992], ["Si", 0.6585, 0.3298, 0.9995], ["Si", 0.8287, 0.6642, 0.002], ["Si", 0.8261, 0.1641, 0.9987], ["C", 0.1655, 0.6667, 0.0127], ["C", 0.3282, 0.9947, 0.0133], ["C", 0.1598, 0.1651, 0.0125], ["C", 0.3305, 0.498, 0.0141], ["C", 0.4969, 0.8335, 0.0137], ["C", 0.4938, 0.329, 0.0146], ["C", 0.6619, 0.6626, 0.0154], ["C", 0.8278, 0.9976, 0.0136], ["C", 0.6622, 0.1659, 0.0139], ["C", 0.8279, 0.4962, 0.0139], ["C", 0.996, 0.8319, 0.0149], ["C", 0.9937, 0.3314, 0.0132], ["Si", 0.1669, 0.6672, 0.0559], ["Si", 0.3323, 0.9984, 0.056], ["Si", 0.1652, 0.1665, 0.0558], ["Si", 0.3327, 0.4993, 0.0565], ["Si", 0.4993, 0.8337, 0.0565], ["Si", 0.4989, 0.3324, 0.0566], ["Si", 0.666, 0.6658, 0.0572], ["Si", 0.8326, 0.9997, 0.0563], ["Si", 0.6659, 0.1668, 0.0562], ["Si", 0.8322, 0.4986, 0.0565], ["Si", 0.9998, 0.8334, 0.0567], ["Si", 0.9985, 0.3327, 0.056], ["C", 0.1667, 0.5, 0.0706], ["C", 0.3333, 0.8333, 0.0706], ["C", 0.1667, 1.0, 0.0706], ["C", 0.3333, 0.3333, 0.0706], ["C", 0.5, 0.6667, 0.0706], ["C", 0.5, 0.1667, 0.0706], ["C", 0.6667, 0.5, 0.0706], ["C", 0.8333, 0.8333, 0.0706], ["C", 0.6667, 1.0, 0.0706], ["C", 0.8333, 0.3333, 0.0706], ["C", 0.0, 0.6667, 0.0706], ["C", 0.0, 0.1667, 0.0706], ["Si", 0.1667, 0.5, 0.1131], ["Si", 0.3333, 0.8333, 0.1131], ["Si", 0.1667, 1.0, 0.1131], ["Si", 0.3333, 0.3333, 0.1131], ["Si", 0.5, 0.6667, 0.1131], ["Si", 0.5, 0.1667, 0.1131], ["Si", 0.6667, 0.5, 0.1131], ["Si", 0.8333, 0.8333, 0.1131], ["Si", 0.6667, 1.0, 0.1131], ["Si", 0.8333, 0.3333, 0.1131], ["Si", 0.0, 0.6667, 0.1131], ["Si", 0.0, 0.1667, 0.1131], ["C", 0.1667, 0.6667, 0.1272], ["C", 0.3333, 0.0, 0.1272], ["C", 0.1667, 0.1667, 0.1272], ["C", 0.3333, 0.5, 0.1272], ["C", 0.5, 0.8333, 0.1272], ["C", 0.5, 0.3333, 0.1272], ["C", 0.6667, 0.6667, 0.1272], ["C", 0.8333, 0.0, 0.1272], ["C", 0.6667, 0.1667, 0.1272], ["C", 0.8333, 0.5, 0.1272], ["C", 0.0, 0.8333, 0.1272], ["C", 0.0, 0.3333, 0.1272], ["Si", 0.1667, 0.6667, 0.1696], ["Si", 0.3333, 0.0, 0.1696], ["Si", 0.1667, 0.1667, 0.1696], ["Si", 0.3333, 0.5, 0.1696], ["Si", 0.5, 0.8333, 0.1696], ["Si", 0.5, 0.3333, 0.1696], ["Si", 0.6667, 0.6667, 0.1696], ["Si", 0.8333, 0.0, 0.1696], ["Si", 0.6667, 0.1667, 0.1696], ["Si", 0.8333, 0.5, 0.1696], ["Si", 0.0, 0.8333, 0.1696], ["Si", 0.0, 0.3333, 0.1696], ["C", 1.0, 0.5, 0.1836], ["C", 0.1667, 0.8333, 0.1836], ["C", 0.0, 0.0, 0.1836], ["C", 0.1667, 0.3333, 0.1836], ["C", 0.3333, 0.6667, 0.1836], ["C", 0.3333, 0.1667, 0.1836], ["C", 0.5, 0.5, 0.1836], ["C", 0.6667, 0.8333, 0.1836], ["C", 0.5, 1.0, 0.1836], ["C", 0.6667, 0.3333, 0.1836], ["C", 0.8333, 0.6667, 0.1836], ["C", 0.8333, 0.1667, 0.1836], ["Si", 1.0, 0.5, 0.2262], ["Si", 0.1667, 0.8333, 0.2262], ["Si", 0.0, 0.0, 0.2262], ["Si", 0.1667, 0.3333, 0.2262], ["Si", 0.3333, 0.6667, 0.2262], ["Si", 0.3333, 0.1667, 0.2262], ["Si", 0.5, 0.5, 0.2262], ["Si", 0.6667, 0.8333, 0.2262], ["Si", 0.5, 1.0, 0.2262], ["Si", 0.6667, 0.3333, 0.2262], ["Si", 0.8333, 0.6667, 0.2262], ["Si", 0.8333, 0.1667, 0.2262], ["C", 0.1667, 0.6667, 0.2403], ["C", 0.3333, 0.0, 0.2403], ["C", 0.1667, 0.1667, 0.2403], ["C", 0.3333, 0.5, 0.2403], ["C", 0.5, 0.8333, 0.2403], ["C", 0.5, 0.3333, 0.2403], ["C", 0.6667, 0.6667, 0.2403], ["C", 0.8333, 0.0, 0.2403], ["C", 0.6667, 0.1667, 0.2403], ["C", 0.8333, 0.5, 0.2403], ["C", 0.0, 0.8333, 0.2403], ["C", 0.0, 0.3333, 0.2403], ["H", 0.1667, 0.6667, 0.2643], ["H", 0.3333, 0.0, 0.2643], ["H", 0.1667, 0.1667, 0.2643], ["H", 0.3333, 0.5, 0.2643], ["H", 0.5, 0.8333, 0.2643], ["H", 0.5, 0.3333, 0.2643], ["H", 0.6667, 0.6667, 0.2643], ["H", 0.8333, 0.0, 0.2643], ["H", 0.6667, 0.1667, 0.2643], ["H", 0.8333, 0.5, 0.2643], ["H", 0.0, 0.8333, 0.2643], ["H", 0.0, 0.3333, 0.2643], ["Al", 0.9679, 0.658, 0.9403], ["Al", 0.5322, 0.9247, 0.8263], ["O", 0.6507, 0.8061, 0.9647], ["Al", 0.3824, 0.6937, 0.7273], ["O", 0.9194, 0.4201, 0.6995], ["Zr", 0.164, 0.509, 0.9342], ["O", 0.0262, 0.5266, 0.6504], ["O", 0.3968, 0.1651, 0.8647], ["Zr", 0.6959, 0.6601, 0.6828], ["Zr", 0.2135, 0.8163, 0.7818], ["O", 0.4442, 0.5724, 0.7029], ["O", 0.5061, 0.853, 0.7056], ["O", 0.3565, 0.8395, 0.7505], ["O", 0.5136, 0.5087, 0.651], ["O", 0.291, 0.0133, 0.7988], ["O", 0.738, 0.0981, 0.7463], ["Al", 0.3804, 0.4887, 0.8768], ["O", 0.204, 0.5998, 0.71], ["O", 0.362, 0.0451, 0.7041], ["O", 0.0034, 0.5228, 0.963], ["Al", 0.7991, 0.6773, 0.8925], ["O", 0.1453, 0.5973, 0.7929], ["O", 0.1391, 0.3298, 0.7304], ["O", 0.7728, 0.7947, 0.8683], ["Al", 0.6271, 0.4584, 0.9372], ["O", 0.8712, 0.2697, 0.7973], ["O", 0.5069, 0.3078, 0.8118], ["O", 0.0417, 0.3653, 0.9021], ["O", 0.368, 0.5642, 0.9121], ["O", 0.0568, 0.5062, 0.8435], ["Al", 0.9403, 0.8858, 0.7462], ["O", 0.3256, 0.2769, 0.758], ["Al", 0.8078, 0.8342, 0.9411], ["Zr", 0.9299, 0.4761, 0.8809], ["Al", 0.1373, 0.1786, 0.7462], ["O", 0.8283, 0.5023, 0.8044], ["O", 0.6359, 0.3254, 0.9626], ["O", 0.596, 0.1224, 0.9106], ["O", 0.412, 0.3267, 0.7003], ["O", 0.5829, 0.492, 0.7576], ["Al", 0.362, 0.4252, 0.6753], ["O", 0.8112, 0.1542, 0.9625], ["O", 0.1861, 0.8293, 0.6509], ["O", 0.0323, 0.9927, 0.654], ["O", 0.4328, 0.6128, 0.757], ["Zr", 0.5232, 0.0365, 0.7295], ["O", 0.6611, 0.6569, 0.9221], ["Al", 0.0646, 0.2157, 0.8899], ["O", 0.7176, 0.5061, 0.7023], ["Zr", 0.1548, 0.9606, 0.6841], ["O", 0.8268, 0.6635, 0.9653], ["O", 0.3416, 0.8068, 0.8204], ["O", 0.2054, 0.3538, 0.6538], ["O", 0.542, 0.0834, 0.8388], ["Al", 0.2402, 0.6203, 0.8286], ["O", 0.7398, 0.9473, 0.9176], ["O", 0.853, 0.776, 0.7129], ["Al", 0.9663, 0.4564, 0.804], ["Al", 0.5044, 0.8433, 0.6665], ["Al", 0.4086, 0.1284, 0.8265], ["O", 0.8269, 0.6775, 0.6508], ["O", 0.3528, 0.6614, 0.9625], ["Zr", 0.9034, 0.5995, 0.7239], ["O", 0.5098, 0.9942, 0.6509], ["O", 0.321, 0.143, 0.9642], ["O", 0.073, 0.7403, 0.6984], ["O", 0.3408, 0.1527, 0.6531], ["O", 0.6309, 0.6383, 0.8132], ["O", 0.2509, 0.3075, 0.8765], ["O", 0.9472, 0.81, 0.9184], ["O", 0.7549, 0.8193, 0.7615], ["O", 0.637, 0.9306, 0.7968], ["Al", 0.7672, 0.9514, 0.8775], ["O", 0.6546, 0.3256, 0.6524], ["Al", 0.1556, 0.6633, 0.6734], ["O", 0.8684, 0.6154, 0.8623], ["O", 0.645, 0.8132, 0.6533], ["Al", 0.5009, 0.6429, 0.9423], ["Al", 0.4571, 0.1403, 0.9386], ["O", 0.0988, 0.0247, 0.7231], ["Al", 0.5961, 0.7009, 0.8478], ["O", 0.9314, 0.4434, 0.7525], ["Al", 0.6734, 0.0526, 0.937], ["Al", 0.4182, 0.4454, 0.7346], ["Al", 0.055, 0.4295, 0.7237], ["Al", 0.7837, 0.997, 0.7728], ["O", 0.9753, 0.057, 0.7667], ["O", 0.5967, 0.868, 0.8569], ["O", 0.9116, 0.1156, 0.8691], ["Al", 0.3072, 0.1877, 0.8966], ["O", 0.5108, 0.015, 0.9614], ["O", 0.3721, 0.5922, 0.8464], ["O", 0.7193, 0.3405, 0.8645], ["O", 0.0169, 0.7731, 0.7596], ["O", 0.2955, 0.0272, 0.916], ["Zr", 0.6909, 0.4858, 0.8341], ["Al", 0.7788, 0.2644, 0.7651], ["Al", 0.4801, 0.2156, 0.6822], ["O", 0.4813, 0.3057, 0.9168], ["O", 0.9746, 0.9709, 0.9625], ["Al", 0.498, 0.3115, 0.7726], ["O", 0.8319, 0.1951, 0.6534], ["O", 0.0748, 0.6231, 0.9116], ["Al", 0.126, 0.9766, 0.9357], ["O", 0.5896, 0.2197, 0.7605], ["O", 0.6283, 0.1968, 0.6992], ["O", 0.1581, 0.3606, 0.9627], ["O", 0.3344, 0.6901, 0.6531], ["O", 0.1277, 0.8247, 0.9611], ["Al", 0.6043, 0.6582, 0.7747], ["O", 0.5064, 0.4999, 0.9638], ["Al", 0.7819, 0.2984, 0.6755], ["O", 0.1221, 0.1162, 0.9126], ["O", 0.8008, 0.5241, 0.9167], ["O", 0.5611, 0.534, 0.8675], ["Al", 0.5676, 0.174, 0.8746]]}, "definitions": "The barrier for holes is the channel's valence edge less the insulator's, and that for electrons is the insulator's conduction edge less the channel's. By our own rule, the glass's valence edge passes over one filled level for every 20 anions, which in oxides usually puts it 0.2 to 0.7 eV under the highest, and with nitrogen can put it further. Its conduction edge passes over up to as many empty levels that are spread over fewer than ten atoms.", "notes_on_the_results": {"known_limit": "Against 12 measured cases on GaN and SiC, ten of this method's conduction edges were within about 0.8 eV, as often high as low. MgO's was about 3 eV too low, and that of an oxide of Al and Ti 1.5 eV too high. So a change in the barrier for electrons between insulators was no better than predicting none. "}, "run_times": ["r²SCAN and HSE06 on the channel's crystal (8 atoms): 8 s on 16 vCPUs (Intel Xeon).", "melt, quench and vibrations of the glass with PET-MAD, 6 runs (117 atoms): 1,742 to 2,036 s each on 4 vCPUs (AMD EPYC).", "r²SCAN relaxation of the glass in the DFT code, 6 runs (117 atoms): 76 to 155 s each on 16 vCPUs (AMD EPYC).", "levels of the glass in the DFT code, once with HSE06 and twice with dielectric-dependent PBE0, 6 runs (117 atoms): 183 to 351 s each on 16 vCPUs (AMD EPYC, Intel Xeon).", "melt and quench of the insulator on the channel with PET-MAD, 10 runs (284 atoms): 899 to 1,147 s each on 16 vCPUs (AMD EPYC, Intel Xeon).", "r²SCAN relaxation of the stack in the DFT code, 10 runs (380 atoms): 129 to 370 s each on 16 vCPUs (AMD EPYC, Intel Xeon)."]}